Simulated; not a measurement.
{"formula": "ThPtSn", "space_group": "F-43m", "property": "effective masses", "method": {"name": "r²SCAN without spin–orbit coupling or phonons, as the bare bands' conductivity masses, averaged over each edge's carriers at 300 K", "program": "The DFT code and BoltzTraP2 26.3.1", "known_error": "We have no test on the bands of thorium, whose masses depend strongly on the functional."}, "notes": ["The distance to the next band is the least at one k-point, among the states within 0.1 eV of the edge.", "Spin–orbit coupling splits a degenerate valence top, and in our tests on nine cubic crystals made the holes' density-of-states mass 1.8 times lighter.", "In reality an actinide's 5f bands are much changed by spin–orbit coupling and by correlation, which are left out, so the figures for any edge that is made of them are only a rough guide.", "Coordinates of k are in the reciprocal axes of the conventional cell.", "The remaining notes are on the crystal's structure and ground state.", "In an intermetallic compound, boride, carbide or silicide of a transition metal, the gap in r²SCAN can be too wide as well as too narrow.", "With spin–orbit coupling a gap in r²SCAN is usually too narrow, so it needn't be nearer the real one than the gap without."], "caution": "Some of these results are doubtful; see the notes after them.", "values": {"electron_mass_mₑ": 0.42, "electron_density_of_states_mass_mₑ": 1.7, "effective_density_of_conduction_states_at_300_K_per_cm3": 5.8e+19, "conduction_bottom_at": "near k = (0.63, 0, 0)", "distance_to_the_next_conduction_band_eV": 0.57, "hole_mass_mₑ": 0.52, "hole_density_of_states_mass_mₑ": 1.7, "effective_density_of_valence_states_at_300_K_per_cm3": 5.4e+19, "valence_top_at": "Γ", "distance_to_the_next_valence_band_eV": 0.0}, "structure": {"cell": {"a": 6.797}, "sites": [["Th", "4a", 0, 0, 0], ["Pt", "4c", 0.25, 0.25, 0.25], ["Sn", "4b", 0.5, 0.5, 0.5]], "relaxed_in": "r²SCAN", "starting_structure": "a calculated one from the Materials Project"}, "ground_state": {"method": "r²SCAN", "program": "dft", "energy_above_hull_meV_per_atom": 0, "magnetic_order": "none"}, "notes_on_the_results": {"notes": ["Three bands meet at the valence top.", "With spin–orbit coupling the valence top is at W, so the holes' masses may differ from these."]}, "run_times": {"this_property": ["r²SCAN single point with band energies, 6 runs (3 atoms, 7×7×7 k-mesh): from 5 s (bands at 35 k-points) to 16 s (bands at 320 k-points) on 4 vCPUs (AMD EPYC), summing to 61 s.", "BoltzTraP2, band interpolation and Boltzmann transport (3 atoms, 4 bands, 643 irreducible k-points): 37 s on 4 vCPUs (Intel Xeon).", "Together these used 6.5 vCPU-minutes."]}}